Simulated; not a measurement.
{"formula": "SmCuS2", "space_group": "P2_1/c", "property": "electric field gradients and quadrupole couplings", "method": {"name": "r²SCAN", "program": "our DFT code", "known_error": "In our tests on 74 crystals, 83 quadrupole couplings of various elements lay typically 10% from the measured ones, and within 25% four times in five, though small ones can be far off."}, "notes": ["The gradients are for atoms at rest. Vzz is the tensor's principal value of largest size. A coupling is the size of eQVzz/h, for the isotope's tabulated quadrupole moment Q (Stone, IAEA, INDC(NDS)-0833, 2021). A site's number counts its element's sites in the structure's order.", "Any hyperfine field from the 4f moments of Sm is left out.", "The remaining notes are on the crystal's structure and ground state.", "Sm is calculated as trivalent, with its 4f electrons held in the core, so their moment and levels are left out. Its PAW file is pslibrary's, regenerated with an added f projector that was set by agreement with VASP.", "Sm's empty 4f level may really lie below the conduction band, and narrow the gap.", "r²SCAN puts Cu's and Ag's filled d levels too high, so such a compound's gap is typically 0.6 to 1.1 eV too narrow, and can close."], "caution": "The crystal's structure or ground state is in some doubt; see the notes after the results.", "structure": {"cell": {"a": 6.456, "b": 7.105, "c": 6.804, "beta": 97.62}, "sites": [["Sm", "4e", 0.1919, 0.0504, 0.3015], ["Cu", "4e", 0.4209, 0.6586, 0.4462], ["S", "4e", 0.0818, 0.726, 0.498], ["S", "4e", 0.4118, 0.1151, 0.7221]], "relaxed_in": "r²SCAN", "starting_structure": "a measured one from the Crystallography Open Database"}, "values": {"sites": {"Sm": {"Vzz_1e21_V_per_m2": null}, "Cu": {"Vzz_1e21_V_per_m2": 1.49, "asymmetry": 0.46, "Vzz_axis": "at 85° to its shortest bond (to S)", "isotope": "63Cu", "quadrupole_coupling_size_MHz": 7.95, "highest_NQR_line_MHz": 4.11}, "S1": {"Vzz_1e21_V_per_m2": 4.69, "asymmetry": 0.75, "isotope": "33S", "quadrupole_coupling_size_MHz": 7.88, "highest_NQR_line_MHz": 4.3}, "S2": {"Vzz_1e21_V_per_m2": 7.97, "asymmetry": 0.25, "isotope": "33S", "quadrupole_coupling_size_MHz": 13.4, "highest_NQR_line_MHz": 6.76}}}, "ground_state": {"method": "r²SCAN", "program": "our DFT code", "energy_above_hull_meV_per_atom": 0, "magnetic_order_without_4f_moments": "none"}, "notes_on_the_results": {"notes": ["In 10²¹ V/m², Vzz comes out as −9.41 (asymmetry 0.30) at Sm. That isn't given as a value, since the 4f electrons are frozen as a round shell, which leaves out their own gradient.", "By Löwdin's projections, Cu's d orbitals hold 9.78 electrons, and dxy + dx²−y² − (dxz + dyz)/2 − dz² is −0.01, with z along the axis of Vzz. These counts move charge from anions to cations, so they compare only between sites with like neighbours, and to about 0.03 electron. A positive imbalance makes Vzz more positive, but uneven p orbitals, which aren't counted, often outweigh it.", "The remaining notes are on the crystal's structure and ground state.", "Learned potentials relaxed some other structures of this formula and put them higher, and DFT didn't calculate them, so one may still be lower."]}, "run_times": {"this_property": ["Our DFT code, r²SCAN single point with electric field gradients (16 atoms, 126 k-points): 8 s on 16 vCPUs (AMD EPYC).", "Our DFT code, r²SCAN single point (16 atoms, 126 k-points): 18 s on 16 vCPUs (AMD EPYC).", "Together these used 6.9 vCPU-minutes."]}}